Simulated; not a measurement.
{"series": "Exchange of hydroxide, oxide or water for HF, to give Ti(IV) with 3 × fluoride, at a net charge of q", "what_changes": "the net charge q, by protons", "about": "These values are gathered from the members' own records, and the series may have further members that aren't given here. A pair of members is compared in the methods that have both. The methods disagree on it if two put it in opposite orders, each by more than any stated margin, and it's otherwise too close to tell if one is within that margin. Signs are counted likewise. A percentage is null where the mean size is within the margin. Agreement between methods doesn't show that they're right.", "quantities": [{"quantity": "log₁₀ K of exchange, with 12 outer waters", "methods_and_checks": ["Single points in def2-TZVPD and SMD water, with any CCSD(T) in a local approximation (DLPNO) and near its basis limit, on B3LYP-D4's structures and vibrations of the lowest forms that a learned potential proposed, at 25 °C. Any CCSD(T) has ωB97M-V's outer waters. All methods share their arrangements, which scatter by about 6 kJ/mol a solute, so small differences between members may be chance. We found too few measured constants of this sort to check it. As a rough guide, this is the check of our binding constants. Against 553 binding constants that were measured, or follow from measured constants, ωB97M-V's values with 12 outer waters were 2.5 powers of ten off on average (50% of their mean size), with a mean error of +1.8.", "The local approximation can err more for a metal's oxo ions than for other species. On seven such reactions it was within 0.04 eV of canonical CCSD(T) for four, and off by 1.0, 2.2 and 2.3 powers of ten for the rest, the last being for HMnO₄'s pKa with no outer waters, which it puts at −2.0 against the canonical −4.3 (about 50% off)."], "members": [{"member": "q = 0", "note": "[TiF₂(OH)₂(H₂O)₂] + HF ⇌ [TiF₃(OH)(H₂O)₂] + H₂O.", "ωB97M-V": 3.5, "PBE0-D3(BJ)": 3.3, "r²SCAN-D4": 3.0, "CCSD(T)": 3.2}, {"member": "q = −2", "note": "[TiOF₂(OH)₂]²⁻ + HF ⇌ [TiOF₃(OH)]²⁻ + H₂O.", "ωB97M-V": 7.2, "PBE0-D3(BJ)": 6.1, "r²SCAN-D4": 5.9, "CCSD(T)": 6.6}], "agreement": {"margin": 0.5, "all methods": {"on_each_member's_sign": {"agree": 2, "disagree": 0}, "on_each_pair's_order": {"agree": 1, "disagree": 0}}, "PBE0-D3(BJ) against ωB97M-V": {"on_each_member's_sign": {"agree": 2, "disagree": 0}, "on_each_pair's_order": {"agree": 1, "disagree": 0}, "mean_difference": -0.65, "mean_absolute_difference_as_percent_of_the_mean_size": 12.1, "mean_absolute_difference_in_changes_between_members_as_percent_of_their_mean_size": 24.3}, "r²SCAN-D4 against ωB97M-V": {"on_each_member's_sign": {"agree": 2, "disagree": 0}, "on_each_pair's_order": {"agree": 1, "disagree": 0}, "mean_difference": -0.9, "mean_absolute_difference_as_percent_of_the_mean_size": 16.8, "mean_absolute_difference_in_changes_between_members_as_percent_of_their_mean_size": 21.6}, "CCSD(T) against ωB97M-V": {"on_each_member's_sign": {"agree": 2, "disagree": 0}, "on_each_pair's_order": {"agree": 1, "disagree": 0}, "mean_difference": -0.45, "mean_absolute_difference_as_percent_of_the_mean_size": 8.4, "mean_absolute_difference_in_changes_between_members_as_percent_of_their_mean_size": 8.1}}}, {"quantity": "log₁₀ K of exchange, with no outer waters", "methods_and_checks": ["Single points in def2-TZVPD and SMD water, with any CCSD(T) in a local approximation (DLPNO) and near its basis limit, on B3LYP-D4's structures and vibrations of the lowest forms that a learned potential proposed, at 25 °C. Each species' form was chosen by ωB97M-V, allowing for outer waters, and so needn't be its lowest without them, or in another method. We found too few measured constants of this sort to check it. As a rough guide, this is the check of our binding constants. Against 553 binding constants that were measured, or follow from measured constants, ωB97M-V's values with no outer waters were 9.3 powers of ten off on average (185% of their mean size), with a mean error of +9.3.", "The local approximation can err more for a metal's oxo ions than for other species. On seven such reactions it was within 0.04 eV of canonical CCSD(T) for four, and off by 1.0, 2.2 and 2.3 powers of ten for the rest, the last being for HMnO₄'s pKa with no outer waters, which it puts at −2.0 against the canonical −4.3 (about 50% off)."], "members": [{"member": "q = 0", "note": "[TiF₂(OH)₂(H₂O)₂] + HF ⇌ [TiF₃(OH)(H₂O)₂] + H₂O.", "ωB97M-V": 8.7, "PBE0-D3(BJ)": 8.5, "r²SCAN-D4": 9.1, "LC-ωPBE-D3(BJ)": 9.2, "CCSD(T)": 8.4}, {"member": "q = −2", "note": "[TiOF₂(OH)₂]²⁻ + HF ⇌ [TiOF₃(OH)]²⁻ + H₂O.", "ωB97M-V": 12.2, "PBE0-D3(BJ)": 12.1, "r²SCAN-D4": 12.5, "LC-ωPBE-D3(BJ)": 12.7, "CCSD(T)": 11.6}], "agreement": {"margin": 0.5, "all methods": {"on_each_member's_sign": {"agree": 2, "disagree": 0}, "on_each_pair's_order": {"agree": 1, "disagree": 0}}, "PBE0-D3(BJ) against ωB97M-V": {"on_each_member's_sign": {"agree": 2, "disagree": 0}, "on_each_pair's_order": {"agree": 1, "disagree": 0}, "mean_difference": -0.15, "mean_absolute_difference_as_percent_of_the_mean_size": 1.4, "mean_absolute_difference_in_changes_between_members_as_percent_of_their_mean_size": 2.9}, "r²SCAN-D4 against ωB97M-V": {"on_each_member's_sign": {"agree": 2, "disagree": 0}, "on_each_pair's_order": {"agree": 1, "disagree": 0}, "mean_difference": 0.35, "mean_absolute_difference_as_percent_of_the_mean_size": 3.3, "mean_absolute_difference_in_changes_between_members_as_percent_of_their_mean_size": 2.9}, "LC-ωPBE-D3(BJ) against ωB97M-V": {"on_each_member's_sign": {"agree": 2, "disagree": 0}, "on_each_pair's_order": {"agree": 1, "disagree": 0}, "mean_difference": 0.5, "mean_absolute_difference_as_percent_of_the_mean_size": 4.8, "mean_absolute_difference_in_changes_between_members_as_percent_of_their_mean_size": 0.0}, "CCSD(T) against ωB97M-V": {"on_each_member's_sign": {"agree": 2, "disagree": 0}, "on_each_pair's_order": {"agree": 1, "disagree": 0}, "mean_difference": -0.45, "mean_absolute_difference_as_percent_of_the_mean_size": 4.3, "mean_absolute_difference_in_changes_between_members_as_percent_of_their_mean_size": 8.6}}}, {"quantity": "the product's shortest bond from the centre to that ligand, in Å", "methods_and_checks": ["B3LYP-D4 in C-PCM water, with no outer waters. Each species' form was chosen by ωB97M-V, allowing for outer waters, and so needn't be its lowest without them, or in another method."], "members": [{"member": "q = 0", "note": "In [TiF₃(OH)(H₂O)₂].", "B3LYP-D4": 1.814}, {"member": "q = −2", "note": "In [TiOF₃(OH)]²⁻.", "B3LYP-D4": 1.919}]}]}